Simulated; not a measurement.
{"formula": "Mn2RuSi", "space_group": "Pmm2", "property": "electric field gradients and quadrupole couplings", "method": {"name": "r²SCAN", "program": "dft", "known_error": "In our tests on 74 crystals, none a known magnet or with a U, 83 quadrupole couplings lay typically 10% from the measured ones, but small ones can be far off, and in four salts with nearly degenerate d orbitals Fe's Mössbauer splittings were mostly 1.6 to 3 times too large."}, "notes": ["The gradients are for atoms at rest. Vzz is the tensor's principal value of largest size. A coupling is the size of eQVzz/h, for the isotope's tabulated quadrupole moment Q (Stone, IAEA, INDC(NDS)-0833, 2021). A site's number counts its element's sites in the structure's order.", "The gradients are those of the magnetic state, whose order, uneven filling of the orbitals or slight distortion can give a site a gradient or an asymmetry that the structure's symmetry forbids. Where it makes a site's atoms differ, the largest is given. An NQR line leaves out the hyperfine field of that order, which would split it.", "The remaining notes are on the crystal's structure and ground state.", "r²SCAN can give a metal moments that are too large, or that the real one lacks, and can choose the wrong order.", "r²SCAN's large moments on Mn made several metals' volumes over 5% too large in our tests."], "caution": "Some of these results are doubtful; see the notes after them.", "structure": {"cell": {"a": 3.035, "b": 4.132, "c": 4.076}, "sites": [["Mn", "1a", 0, 0, 0], ["Mn", "1c", 0.5, 0, 0.487], ["Ru", "1b", 0, 0.5, 0.4416], ["Si", "1d", 0.5, 0.5, 0.9376]], "relaxed_in": "r²SCAN", "starting_structure": "a calculated one from the Alexandria database"}, "values": {"sites": {"Mn1": {"Vzz_1e21_V_per_m2": -1.82, "asymmetry": 0.94, "Vzz_axis": "along c", "isotope": "55Mn", "quadrupole_coupling_size_MHz": 14.5, "highest_NQR_line_MHz": 3.89}, "Mn2": {"Vzz_1e21_V_per_m2": -2.69, "asymmetry": 0.82, "Vzz_axis": "along a", "isotope": "55Mn", "quadrupole_coupling_size_MHz": 21.5, "highest_NQR_line_MHz": 5.85}, "Ru": {"Vzz_1e21_V_per_m2": 5.23, "asymmetry": 0.54, "isotope": "101Ru", "quadrupole_coupling_size_MHz": 58.2, "highest_NQR_line_MHz": 16.6}, "Si": {"Vzz_1e21_V_per_m2": 1.85, "asymmetry": 0.85}}}, "ground_state": {"method": "r²SCAN", "program": "dft", "energy_above_hull_meV_per_atom": 77, "magnetic_order": "antiferromagnetic"}, "notes_on_the_results": {"notes": ["By Löwdin's projections, Mn1's d orbitals hold 5.81 electrons, and dxy + dx²−y² − (dxz + dyz)/2 − dz² is 0.00, with z along the axis of Vzz; Mn2's d orbitals hold 5.67 electrons, and dxy + dx²−y² − (dxz + dyz)/2 − dz² is −0.01, with z along the axis of Vzz. These counts move charge from anions to cations, so they compare only between sites with like neighbours, and to about 0.03 electron. A positive imbalance makes Vzz more positive, but uneven p orbitals, which aren't counted, often outweigh it.", "At Ru and Si, a coarser mesh of k-points may change the gradient by up to a quarter, or by 0.04 × 10²¹ V/m² where it is small.", "Where the asymmetry is near 1, Vzz's sign and axis say little.", "The remaining notes are on the crystal's structure and ground state.", "The crystal's relaxation began in space group Pmmm with 4 atoms in the primitive cell, and didn't keep that symmetry.", "Another structure of this formula, one from the Materials Project in space group F-43m, lies 19 meV per atom below the crystal."]}, "run_times": {"this_property": ["r²SCAN single point with electric field gradients, 2 runs (8 atoms, spin-polarised): 22 s (1,848 k-points) and 1.8 min (3,724 k-points) on 16 vCPUs.", "r²SCAN single point (8 atoms, 864 k-points, spin-polarised): 31 s on 16 vCPUs (AMD EPYC).", "Together these used 43 vCPU-minutes."]}}